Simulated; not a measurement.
{"material": "amorphous SiO₂/largely crystalline HfO₂ with an oxide layer of 75% V and 25% Sc", "family": "dipole layers between amorphous silica and largely crystalline hafnia", "design": {"dopant": "V", "codopant": "Sc", "share": 25}, "added_cations_1e14_per_cm2": {"Sc": 1.81, "V": 5.44}, "method": "Learned potentials made this structure. NEP89 quenched the two films, and PET-MAD relaxed them, and then, with every mass set to 25 u, melted the middle of the stack at 5000 K, held it at 3200 K for 4.5 ps, cooled it to 1400 K in 9 ps and then to 100 K, and relaxed it. r²SCAN at 500 eV (PAW, Γ point, dipole correction) then relaxed it for up to 12 steps, towards 0.12 eV/Å. Atoms tagged 0 stayed where the potentials put them, and those tagged 2 moved as one body. The undoped stacks' and crystalline oxides' values were calculated beforehand in the DFT code, with the same PAW files. A threshold shift is the vacuum step of a blank, which is the same stack with a layer of HfO₂, less this stack's.", "check_against_measurements": "This method missed its check: for six elements, differences between mean shifts were 0.32 V off, where 0.25 was allowed and predicting no change gives 0.44. That supports a large change's direction, and not its size. The other quantities are unchecked. Measured with Sc alone, in other stacks: −0.05 V for a whole film of its oxide, with fixed charge taken out (Adachi et al., ECS Transactions 11(4), 157, 2007). No measured shift was compared for V.", "limits": "There is no silicon channel, gate metal or fixed charge, and the layer was put at the interface by hand. The potentials have no explicit long-range electrostatics. PET-MAD's energies favour large dipoles more than r²SCAN's do, so it probably exaggerates differences between layers. The slab's free faces can set its gap. The melt's height is fixed by an assumed volume for each oxide, which the added thickness mostly repeats.", "note": "This is one small glass. Its step scatters from glass to glass by 0.6 to 1.2 V, depending on the layer, so only the mean of many is a prediction. A state's shares are as the DFT code divides it among the atoms, and another division would give other shares.", "zero_of_the_shifts": "The blank only adds HfO₂ to HfO₂, which should shift nothing, yet its vacuum step lies 0.26 ± 0.05 V from that of the stack with no layer, for an unknown cause. So the zero of these shifts is unsure by about that much, and those from the blank were mostly more negative than the measured ones. This layer's mean shift is negative from the blank and positive from the stack with no layer, so the calculation doesn't show which way it moves a threshold.", "threshold_shift_of_all_cells_V": {"mean": -0.127, "standard_error": 0.072, "cells": 121, "mean_from_the_stack_with_no_layer": 0.141}, "r2SCAN": {"vacuum_step_hafnia_less_silica_eV": -1.343, "slab_gap_eV": 1.825, "highest_filled_state_shares": {"O": 0.96, "Si": 0.0, "Hf": 0.04, "Sc": 0.0, "V": 0.0}, "lowest_empty_state_shares": {"O": 0.27, "Si": 0.0, "Hf": 0.02, "Sc": 0.0, "V": 0.7}, "threshold_shift_V": -0.074, "largest_force_left_eV_per_angstrom": 0.094, "dopants": {"Sc": {"effective_coordination_number": 5.09, "oxygen_bond_angstrom": 2.116, "share_of_its_oxygens_on_Si": 0.08, "share_of_its_oxygens_on_Hf": 0.67}, "V": {"effective_coordination_number": 3.91, "oxygen_bond_angstrom": 1.727, "share_of_its_oxygens_on_Si": 0.17, "share_of_its_oxygens_on_Hf": 0.57}}, "Si_O_Si_bridges": 44, "oxygens_on_one_Si": 8, "O_O_bonds": 0}, "structure_from_the_learned_potentials": {"cell_angstrom": [10.5, 10.5, 30.0], "elements": "O O O O O O Si O O O O O Si Si O O Si O O Si O O Si Si O O O Si O Si Si O O O O O Si O O O Si O O Si Si Si O Si Si Si Si Si O O Si Si O O O O O Si O O Si O O O O O O O Hf O Hf Hf O Hf Hf Hf O Hf O O O O O O O Hf Hf O Hf Hf O O O O Hf O O O Hf O O O O Hf O O O O O Hf O O O Hf Hf Hf O Hf O O O Hf Hf O O O O O O O O O O Hf Hf O O O Hf O Sc V O O V O O O O O O V O Sc O O O O V O V V O O O O", "tags": "11011101000011110100001111110101011001101010001011111001111110011000000121112121222212212121211121221121211211122111211112222122112212222121112211111111111111111111111111", "positions_angstrom": [[9.138, 4.209, 10.651], [0.963, 0.012, 15.516], [5.738, 10.232, 6.42], [2.909, 5.951, 12.479], [9.821, 4.105, 13.065], [4.722, 1.894, 10.229], [6.43, 6.566, 7.648], [10.378, 6.325, 11.744], [1.25, 0.537, 7.533], [0.655, 1.933, 5.413], [3.642, 8.702, 6.858], [6.142, 5.999, 9.17], [5.168, 2.687, 11.56], [4.774, 6.245, 10.011], [10.056, 1.33, 9.219], [4.661, 6.749, 14.275], [0.728, 7.141, 8.049], [2.216, 1.859, 9.591], [9.621, 7.134, 5.502], [8.644, 1.46, 8.387], [10.139, 5.967, 7.807], [3.02, 0.403, 5.74], [2.913, 4.626, 11.516], [7.285, 1.162, 12.929], [7.443, 6.536, 12.735], [8.233, 2.074, 11.95], [9.178, 8.266, 13.845], [10.324, 4.72, 11.642], [0.461, 9.756, 5.307], [4.158, 6.984, 12.749], [0.999, 1.764, 8.57], [3.696, 5.013, 10.127], [2.16, 6.698, 7.397], [0.858, 7.435, 9.623], [6.401, 3.695, 11.156], [4.944, 6.432, 6.934], [1.363, 0.512, 5.917], [7.749, 2.45, 9.308], [7.697, 10.121, 12.551], [7.773, 0.113, 8.161], [3.556, 0.931, 9.716], [8.379, 9.39, 5.991], [9.556, 8.768, 11.271], [7.14, 9.61, 7.048], [4.124, 10.233, 6.798], [3.674, 7.267, 7.569], [3.888, 8.567, 12.636], [10.28, 2.947, 6.398], [0.31, 7.743, 11.102], [9.169, 9.463, 12.696], [2.722, 9.517, 12.088], [7.901, 3.142, 10.767], [1.151, 2.253, 14.108], [0.056, 8.493, 7.454], [9.87, 8.713, 6.001], [3.967, 7.339, 15.642], [2.317, 0.152, 13.162], [1.491, 8.498, 11.882], [3.861, 3.459, 12.163], [9.457, 2.744, 15.531], [3.157, 1.377, 16.398], [9.252, 5.818, 6.45], [8.962, 2.128, 6.936], [5.167, 6.677, 11.514], [1.016, 0.608, 14.013], [9.746, 4.379, 5.807], [3.961, 7.389, 9.164], [6.796, 8.162, 7.711], [7.65, 5.815, 6.856], [4.055, 0.388, 8.291], [0.745, 3.134, 7.713], [3.204, 10.218, 10.715], [5.225, 6.71, 23.162], [6.158, 0.948, 18.632], [2.39, 9.844, 16.711], [0.098, 5.237, 20.26], [5.224, 2.826, 24.636], [8.113, 5.725, 17.289], [3.475, 4.122, 24.266], [9.079, 8.646, 18.093], [1.725, 2.827, 24.638], [6.976, 9.374, 24.263], [10.475, 0.344, 22.877], [6.975, 2.873, 22.681], [5.508, 9.326, 20.662], [5.228, 8.079, 24.633], [5.225, 0.019, 24.688], [3.821, 2.519, 18.555], [3.473, 2.872, 22.681], [3.367, 5.953, 20.433], [3.475, 9.373, 24.263], [9.695, 7.013, 16.913], [6.973, 4.123, 24.266], [0.152, 0.937, 20.145], [3.482, 10.321, 18.567], [7.644, 9.149, 19.489], [3.475, 0.345, 22.874], [9.961, 7.285, 19.517], [8.723, 6.709, 23.164], [10.478, 8.123, 22.677], [1.614, 9.64, 20.771], [8.772, 0.88, 21.013], [10.475, 9.37, 24.265], [1.945, 1.523, 21.006], [3.476, 5.595, 22.876], [7.801, 5.867, 15.298], [5.387, 6.589, 21.011], [1.725, 6.709, 23.161], [10.413, 9.838, 18.946], [1.778, 6.018, 18.857], [5.727, 2.298, 16.504], [8.726, 8.078, 24.634], [8.725, 0.02, 24.693], [6.9, 0.29, 20.421], [4.968, 1.295, 21.005], [2.104, 4.276, 20.606], [10.476, 2.87, 22.684], [1.109, 6.042, 16.952], [1.266, 8.127, 19.534], [3.478, 2.821, 20.591], [9.694, 4.872, 18.382], [5.226, 1.46, 23.163], [3.476, 8.122, 22.679], [1.725, 5.268, 24.689], [5.225, 5.269, 24.69], [6.822, 4.909, 20.751], [1.725, 1.459, 23.165], [8.726, 2.828, 24.638], [7.444, 3.144, 19.91], [4.763, 4.33, 20.464], [8.721, 5.269, 24.692], [6.974, 5.595, 22.876], [1.565, 6.696, 21.124], [6.979, 8.124, 22.678], [1.725, 8.077, 24.632], [6.978, 0.347, 22.875], [1.726, 0.018, 24.691], [3.596, 9.938, 20.535], [10.474, 4.123, 24.267], [0.48, 4.965, 15.294], [6.896, 5.862, 19.01], [8.732, 5.498, 21.088], [8.727, 1.46, 23.166], [10.473, 5.595, 22.878], [7.844, 1.73, 16.322], [8.774, 3.135, 18.811], [2.849, 6.298, 16.117], [7.482, 1.364, 14.496], [6.488, 8.952, 16.339], [5.324, 10.24, 16.462], [3.501, 7.898, 19.71], [7.837, 3.679, 17.318], [10.203, 0.116, 13.188], [7.281, 7.707, 17.497], [7.962, 9.928, 16.712], [4.951, 1.251, 17.462], [6.644, 8.475, 14.743], [5.985, 7.787, 19.378], [5.739, 1.556, 12.577], [3.241, 8.769, 15.365], [5.068, 7.657, 16.814], [1.429, 8.254, 17.487], [2.343, 2.432, 17.545], [10.191, 3.116, 19.962], [0.008, 3.528, 14.549], [7.823, 7.143, 14.124], [1.348, 4.203, 11.301], [1.774, 3.93, 17.18], [1.211, 1.517, 18.348], [8.966, 1.566, 18.26]]}, "structure_after_r2SCAN": {"cell_angstrom": [10.5, 10.5, 30.0], "elements": "O O O O O O Si O O O O O Si Si O O Si O O Si O O Si Si O O O Si O Si Si O O O O O Si O O O Si O O Si Si Si O Si Si Si Si Si O O Si Si O O O O O Si O O Si O O O O O O O Hf O Hf Hf O Hf Hf Hf O Hf O O O O O O O Hf Hf O Hf Hf O O O O Hf O O O Hf O O O O Hf O O O O O Hf O O O Hf Hf Hf O Hf O O O Hf Hf O O O O O O O O O O Hf Hf O O O Hf O Sc V O O V O O O O O O V O Sc O O O O V O V V O O O O", "tags": "11011101000011110100001111110101011001101010001011111001111110011000000121112121222212212121211121221121211211122111211112222122112212222121112211111111111111111111111111", "positions_angstrom": [[9.22, 4.209, 10.739], [1.272, 0.068, 15.571], [5.738, 10.232, 6.42], [3.08, 5.932, 12.601], [9.975, 4.175, 13.183], [4.747, 1.85, 10.3], [6.43, 6.566, 7.648], [10.433, 6.357, 11.766], [1.25, 0.537, 7.533], [0.655, 1.933, 5.413], [3.642, 8.702, 6.858], [6.142, 5.999, 9.17], [5.247, 2.652, 11.61], [4.798, 6.272, 10.025], [10.06, 1.32, 9.213], [4.915, 6.804, 14.287], [0.728, 7.141, 8.049], [2.224, 1.833, 9.596], [9.621, 7.134, 5.502], [8.644, 1.46, 8.387], [10.139, 5.967, 7.807], [3.02, 0.403, 5.74], [3.016, 4.632, 11.607], [7.417, 1.198, 13.008], [7.58, 6.594, 12.804], [8.337, 2.094, 11.992], [9.388, 8.296, 13.881], [10.407, 4.749, 11.715], [0.461, 9.756, 5.307], [4.319, 6.996, 12.791], [0.999, 1.764, 8.57], [3.743, 5.035, 10.198], [2.16, 6.698, 7.397], [0.872, 7.446, 9.62], [6.466, 3.67, 11.188], [4.944, 6.432, 6.934], [1.363, 0.512, 5.917], [7.799, 2.465, 9.34], [7.858, 10.16, 12.656], [7.773, 0.113, 8.161], [3.577, 0.919, 9.727], [8.379, 9.39, 5.991], [9.701, 8.853, 11.324], [7.14, 9.61, 7.048], [4.124, 10.233, 6.798], [3.674, 7.267, 7.569], [4.007, 8.57, 12.686], [10.28, 2.947, 6.398], [0.393, 7.765, 11.118], [9.338, 9.521, 12.766], [2.836, 9.482, 12.088], [7.977, 3.141, 10.806], [1.389, 2.282, 14.095], [0.056, 8.493, 7.454], [9.87, 8.713, 6.001], [4.3, 7.38, 15.696], [2.469, 0.132, 13.155], [1.623, 8.438, 11.899], [3.949, 3.438, 12.215], [9.778, 2.723, 15.61], [3.52, 1.401, 16.477], [9.252, 5.818, 6.45], [8.962, 2.128, 6.936], [5.264, 6.716, 11.504], [1.229, 0.631, 14.056], [9.746, 4.379, 5.807], [3.961, 7.389, 9.164], [6.796, 8.162, 7.711], [7.65, 5.815, 6.856], [4.055, 0.388, 8.291], [0.745, 3.134, 7.713], [3.26, 10.17, 10.696], [5.632, 6.732, 23.262], [6.54, 0.957, 18.787], [2.682, 9.906, 16.809], [0.49, 5.241, 20.317], [5.631, 2.848, 24.735], [8.464, 5.754, 17.358], [3.881, 4.144, 24.365], [9.48, 8.676, 18.168], [2.132, 2.849, 24.738], [7.383, 9.395, 24.363], [10.882, 0.366, 22.977], [7.381, 2.895, 22.781], [5.88, 9.34, 20.756], [5.634, 8.1, 24.733], [5.631, 0.041, 24.787], [4.197, 2.535, 18.658], [3.879, 2.894, 22.78], [3.761, 5.979, 20.516], [3.882, 9.395, 24.363], [10.041, 7.022, 16.968], [7.379, 4.144, 24.365], [0.551, 0.99, 20.233], [3.836, 10.361, 18.662], [8.063, 9.17, 19.621], [3.882, 0.367, 22.973], [10.354, 7.291, 19.578], [9.129, 6.731, 23.263], [10.885, 8.145, 22.777], [2.012, 9.647, 20.89], [9.178, 0.928, 21.105], [10.882, 9.392, 24.364], [2.369, 1.526, 21.09], [3.883, 5.617, 22.976], [8.082, 5.911, 15.372], [5.79, 6.614, 21.111], [2.131, 6.731, 23.261], [10.775, 9.875, 19.08], [2.147, 6.042, 18.933], [6.066, 2.283, 16.66], [9.132, 8.1, 24.734], [9.131, 0.041, 24.792], [7.308, 0.278, 20.559], [5.364, 1.312, 21.117], [2.514, 4.292, 20.666], [10.882, 2.892, 22.783], [1.456, 6.058, 17.042], [1.653, 8.15, 19.646], [3.892, 2.853, 20.697], [10.079, 4.875, 18.429], [5.633, 1.481, 23.262], [3.883, 8.144, 22.778], [2.131, 5.29, 24.788], [5.631, 5.291, 24.79], [7.231, 4.93, 20.848], [2.131, 1.481, 23.265], [9.133, 2.85, 24.738], [7.853, 3.186, 19.982], [5.175, 4.351, 20.566], [9.128, 5.29, 24.791], [7.38, 5.617, 22.975], [1.962, 6.699, 21.216], [7.385, 8.145, 22.777], [2.131, 8.099, 24.732], [7.384, 0.369, 22.975], [2.132, 0.04, 24.79], [3.973, 9.989, 20.642], [10.88, 4.145, 24.367], [0.813, 4.934, 15.389], [7.3, 5.88, 19.112], [9.144, 5.511, 21.176], [9.133, 1.482, 23.266], [10.879, 5.617, 22.977], [8.164, 1.727, 16.386], [9.154, 3.159, 18.854], [3.173, 6.358, 16.19], [7.668, 1.437, 14.566], [6.835, 8.94, 16.432], [5.695, 10.222, 16.636], [3.869, 7.913, 19.796], [8.196, 3.703, 17.382], [10.368, 0.163, 13.294], [7.651, 7.75, 17.631], [8.337, 9.925, 16.776], [5.318, 1.227, 17.632], [6.928, 8.523, 14.806], [6.402, 7.814, 19.518], [5.861, 1.558, 12.647], [3.604, 8.842, 15.514], [5.473, 7.611, 16.818], [1.74, 8.306, 17.584], [2.739, 2.458, 17.625], [10.586, 3.135, 20.021], [0.271, 3.548, 14.599], [8.051, 7.17, 14.183], [1.44, 4.246, 11.4], [2.204, 3.962, 17.242], [1.582, 1.539, 18.408], [9.333, 1.59, 18.308]]}, "run_times": ["melt and quench of 2 cells with the learned potential PET-MAD, 64 runs (170 atoms): 3,135 to 6,532 s each on 4 vCPUs (AMD EPYC).", "r²SCAN relaxation, 127 runs (170 atoms): 95 to 1,466 s each on 16 vCPUs (AMD EPYC, Intel Xeon).", "HSE06 single point, 4 runs (170 atoms): 606 to 835 s each on 16 vCPUs (AMD EPYC)."]}